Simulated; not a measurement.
{"subject": "A step of wet etching: the Si–N bond of Si(OSiH₃)(NH₂)₂–NHSiH₃, attacked in water by H₂F₃⁻, with 3 further water molecules", "context": "The cluster is a free molecule that stands for one site of silicon oxynitride, with no lattice to hold it. The etchant is met in concentrated HF. Clusters and etchants are crossed systematically, so this needn't be a workable etch, and one step's rate isn't a film's etch rate.", "cluster_smiles": "N[Si:1](N)(O[SiH3])[NH:2][SiH3]", "etchant_smiles": "[F-:3].F.F", "numbered_atoms": "1 is the centre, 2 leaves it, and 3 or an atom like it attacks. Protons on N, O, S and halogens are free to move, so the names are of the starting forms.", "total_charge": -1, "method": {"search": "A learned potential (OrbMol-v2), with a correction for the solvent that we fitted to DFT, searched at random for the complexes, intermediates and saddles, with protons passing directly or by way of the other molecules. It kept only paths on which the named etchant breaks the named bond, though a water may bind the centre too, and which leave the cluster's other bonds whole. So an attack by another of the molecules, on another bond or on a capping group may be faster. Most of that search ran on a quicker network that we taught to copy the potential, which then refined the lowest. All structures are closed shells, so no path by way of radicals, or of the solid's own electrons and holes, was searched.", "structures_and_vibrations": "B3LYP-D4 in PySCF, in a C-PCM continuum of water with SMD's radii (but at least 2 Å for metals), then converged the lowest candidates, followed each saddle downhill to both its ends by relaxations in short steps, and gave the vibrations, by differences of its forces. Its basis is def2-SVP on H to F, and def2-TZVP on heavier atoms without the main groups' f functions, with diffuse functions on N, chalcogens and halogens. Every structure, vibration and energy here is from DFT or beyond. ", "energies": "Final energies are single points by PySCF, in the def2-TZVPD basis with density fitting, in SMD's continuum of water at 25 °C, with SMD18's radii for Br and I and at least 2 Å for each metal. Elements past Kr have def2's scalar-relativistic core potentials, and there is no other relativity, no spin–orbit coupling and no counterpoise correction. The second continuum is C-PCM, with 1.2 times the van der Waals radii (1.32 Å for H, and at least 2.4 Å for metals) and no surface tensions. The values in a vacuum are on the same structures. There most ions with two or more negative charges don't bind their last electrons, which only the basis holds in. CCSD(T) is a composite estimate of its basis limit in a vacuum, with ωB97M-V's solvation energy added: Hartree–Fock in quadruple zeta, MP2's correlation extrapolated from triple and quadruple zeta (both by PySCF), and Psi4's DLPNO-CCSD(T) less its local MP2 in triple zeta, with its normal cut-offs, but for a tight one on pairs and looser ones on triples. The bases are jun-cc-pV(n+d)Z for H, B to F and Al to Cl, cc-pwCVnZ for the d block, and aug-cc-pwCVnZ less its highest diffuse shell for the heavier p block, with core potentials from Cu on. The d block's outer cores and the heavier p block's d shells are correlated, and other cores are frozen. On 14 small reactions of ours, the local approximation was 0.014 eV (0.6% of their mean size) from canonical CCSD(T) on average, and at most 0.04 eV (3%), and bound every complex a little too weakly.", "charges_and_bond_orders": "Charges, Wiberg's bond orders (both in intrinsic atomic orbitals) and frontier levels are ωB97M-V's in SMD. Atoms are numbered by their lines in that point's own structure, and angles are in degrees.", "free_energies": "A free energy adds to each method's energy the zero-point and thermal terms of a rigid rotor and harmonic oscillator, with Grimme's free-rotor entropy for soft modes, at 1 mol/L. Each state is the lowest arrangement that was found for it, with no symmetry number or entropy of conformers, so values are for one bond. Changes of conformer and of hydrogen bonds, the moves of protons away from an intermediate's centre or within the reactants' and products' complexes, and a metal's uptake of water are all taken to be fast.", "barriers_and_rates": "The barrier is the largest rise in free energy along the path, from the separate reactants, their complex, or any intermediate that is reached before that rise's top. B3LYP-D4, with estimated thermal terms, judges which minima off the path are so reached. But where such a minimum seemed deep enough to raise the barrier, and its way in lay within about 30 kJ/mol of that top, ωB97M-V at 25 °C settles it for all methods. Every method's barrier is along the path that is lowest by ωB97M-V, which needn't be its own lowest. Rates are Eyring's, with no tunnelling or recrossing. The continuum is that of pure water at 25 °C at every temperature, which is a rough stand-in for a hot or concentrated bath, and its own entropy is counted in the energy. Bringing molecules together costs a gas's entropy here, so a barrier from the separate reactants probably grows too fast with temperature, by roughly 15 kJ/mol in 100 K, and these rates give no reliable activation energy."}, "known_errors": "These calculations missed their check against measurements, in every method. On 31 measured rates of molecules in water, ωB97M-V's barriers are 13 kJ/mol (17%) off on average, which is over a hundredfold in rate. It orders 49 of 53 clearly different pairs of molecules' rates rightly, but its differences are about as far off as the measured ones are large. Against 19 etch rates of Si, Ge and their compounds, each taken as one site's barrier, it's 27 kJ/mol (30%) off, and orders only 16 of 21 clear pairs rightly, so it doesn't predict selectivities. Its 22 activation energies are 30 kJ/mol (51%) too low on average. No molecule tested an oxidation, fluoride's attack on Si, or any bond of Si or Ge but Si–O, and nothing tested HfO₂, ZrO₂, a low-k film or any III–V compound but AlN. For Si–N bonds, ωB97M-V's barriers are 38 kJ/mol (40%) too low on average against six etch rates of silicon nitride, and they wrongly make it faster than silica in dilute HF. In our own tests, three new searches in place of the one, with an earlier and less thorough way of following them up, moved 102 barriers by 4 kJ/mol (6%) on average, 13 of them by over 10, and by at most 26. Converging and vibrating the structures again in a triple-zeta basis on every atom moved 21 smaller cases' barriers by 1.2 kJ/mol (1.4%) on average, and by at most 4. The forces leave out the grid's response. Adding it, on a finer grid, moved 34 structures' free energies by 0.3 kJ/mol on average (0.4% of a typical barrier), and by at most 3.", "separate_reactants": {"about": "The zero of every level is the cluster alone at 1 mol/L, and the etchant together with its waters at 1 mol/L, each in the continuum.", "cluster": {"centre": "Si2", "centre's_charge": 1.8, "centre's_neighbours": [{"atoms": "Si2–N4", "group": "NH(Si), which leaves", "length_ang": 1.722, "bond_order": 0.75, "charge": -1.2, "hydrogen_bonds_accepted": 0}, {"atoms": "Si2–N1", "group": "NH₂", "length_ang": 1.71, "bond_order": 0.82, "charge": -1.06, "hydrogen_bonds_accepted": 0, "angle_from_the_leaving_atom": 120}, {"atoms": "Si2–N3", "group": "NH₂", "length_ang": 1.702, "bond_order": 0.84, "charge": -1.05, "hydrogen_bonds_accepted": 0, "angle_from_the_leaving_atom": 108}, {"atoms": "Si2–O6", "group": "O(Si)", "length_ang": 1.654, "bond_order": 0.67, "charge": -1.02, "hydrogen_bonds_accepted": 0, "angle_from_the_leaving_atom": 101}], "highest_filled_eV": -9.398, "lowest_empty_eV": 0.854}, "etchant_with_its_waters": {"molecules": "HF₂⁻ + HF + 3 H₂O", "highest_filled_eV": -11.493}}, "mechanism": "associative: the centre takes a new group, and the bond breaks afterwards", "lowest_path_found": [{"point": "the reactants' complex", "molecules": "Si₃H₁₂N₃O⁺ + HF₂⁻ + F⁻ + 3 H₂O", "free_energy_at_25_C_kJ_per_mol": {"ωB97M-V": 15.0, "PBE0-D3(BJ)": 10.5, "r²SCAN-D4": 7.3, "LC-ωPBE-D3(BJ)": 14.5, "ωB97M-V in C-PCM": 30.2}, "energy_without_thermal_terms_by_ωB97M-V_kJ_per_mol": -61.5, "centre": "Si2", "centre's_charge": 1.83, "centre's_neighbours": [{"atoms": "Si2–N6", "group": "NH(Si), which leaves", "length_ang": 1.691, "bond_order": 0.84, "charge": -1.2, "hydrogen_bonds_accepted": 0}, {"atoms": "Si2–N1", "group": "NH₂", "length_ang": 1.702, "bond_order": 0.84, "charge": -1.03, "hydrogen_bonds_accepted": 1, "angle_from_the_leaving_atom": 114}, {"atoms": "Si2–N3", "group": "NH₃", "length_ang": 1.811, "bond_order": 0.58, "charge": -0.83, "hydrogen_bonds_accepted": 0, "angle_from_the_leaving_atom": 110}, {"atoms": "Si2–O4", "group": "O(Si)", "length_ang": 1.624, "bond_order": 0.74, "charge": -1.0, "hydrogen_bonds_accepted": 0, "angle_from_the_leaving_atom": 108}]}, {"point": "saddle 1", "what": "Between the two ends of its descents, Si2–F9 forms.", "unstable_mode_per_cm": "108i", "that_mode_mostly_changes": ["Si2–F9"], "free_energy_at_25_C_kJ_per_mol": {"ωB97M-V": 27.5, "PBE0-D3(BJ)": 31.3, "r²SCAN-D4": 22.4, "LC-ωPBE-D3(BJ)": 31.0, "ωB97M-V in C-PCM": 45.3}, "energy_without_thermal_terms_by_ωB97M-V_kJ_per_mol": -58.2, "centre": "Si2", "centre's_charge": 1.81, "centre's_neighbours": [{"atoms": "Si2–N6", "group": "NH(Si), which leaves", "length_ang": 1.7, "bond_order": 0.82, "charge": -1.18, "hydrogen_bonds_accepted": 0}, {"atoms": "Si2–N1", "group": "NH₂", "length_ang": 1.711, "bond_order": 0.82, "charge": -1.01, "hydrogen_bonds_accepted": 1, "angle_from_the_leaving_atom": 125}, {"atoms": "Si2–N3", "group": "NH₃", "length_ang": 1.828, "bond_order": 0.56, "charge": -0.8, "hydrogen_bonds_accepted": 0, "angle_from_the_leaving_atom": 111}, {"atoms": "Si2–O4", "group": "O(Si)", "length_ang": 1.649, "bond_order": 0.68, "charge": -1.01, "hydrogen_bonds_accepted": 0, "angle_from_the_leaving_atom": 101}, {"atoms": "Si2–F9", "group": "F", "length_ang": 2.383, "bond_order": 0.15, "charge": -0.63, "hydrogen_bonds_accepted": 2, "angle_from_the_leaving_atom": 82}]}, {"point": "intermediate 1", "what": "an adduct", "molecules": "Si₃H₁₂N₃OF + HF + F⁻ + 3 H₂O", "free_energy_at_25_C_kJ_per_mol": {"ωB97M-V": -36.4, "PBE0-D3(BJ)": -29.7, "r²SCAN-D4": -44.8, "LC-ωPBE-D3(BJ)": -31.5, "ωB97M-V in C-PCM": -17.2}, "energy_without_thermal_terms_by_ωB97M-V_kJ_per_mol": -124.2, "centre": "Si2", "centre's_charge": 1.8, "centre's_neighbours": [{"atoms": "Si2–N6", "group": "NH(Si), which leaves", "length_ang": 1.729, "bond_order": 0.76, "charge": -1.18, "hydrogen_bonds_accepted": 0}, {"atoms": "Si2–N1", "group": "NH₂", "length_ang": 1.749, "bond_order": 0.74, "charge": -1.0, "hydrogen_bonds_accepted": 1, "angle_from_the_leaving_atom": 121}, {"atoms": "Si2–N3", "group": "NH₃", "length_ang": 1.976, "bond_order": 0.43, "charge": -0.77, "hydrogen_bonds_accepted": 0, "angle_from_the_leaving_atom": 90}, {"atoms": "Si2–O4", "group": "O(Si)", "length_ang": 1.677, "bond_order": 0.66, "charge": -1.02, "hydrogen_bonds_accepted": 0, "angle_from_the_leaving_atom": 119}, {"atoms": "Si2–F9", "group": "F", "length_ang": 1.736, "bond_order": 0.46, "charge": -0.63, "hydrogen_bonds_accepted": 0, "angle_from_the_leaving_atom": 90}]}, {"point": "saddle 2", "what": "Between the two ends of its descents, H32 moves from O13 to N1.", "unstable_mode_per_cm": "854i", "that_mode_mostly_changes": ["N1–H32", "O13–H32"], "free_energy_at_25_C_kJ_per_mol": {"ωB97M-V": -20.9, "PBE0-D3(BJ)": -20.9, "r²SCAN-D4": -38.9, "LC-ωPBE-D3(BJ)": -21.3, "ωB97M-V in C-PCM": 2.8}, "energy_without_thermal_terms_by_ωB97M-V_kJ_per_mol": -112.1, "centre": "Si2", "centre's_charge": 1.81, "centre's_neighbours": [{"atoms": "Si2–N6", "group": "NH(Si), which leaves", "length_ang": 1.719, "bond_order": 0.8, "charge": -1.18, "hydrogen_bonds_accepted": 0}, {"atoms": "Si2–N1", "group": "NH₂", "length_ang": 1.795, "bond_order": 0.65, "charge": -0.91, "hydrogen_bonds_accepted": 1, "angle_from_the_leaving_atom": 121}, {"atoms": "Si2–N3", "group": "NH₃", "length_ang": 1.96, "bond_order": 0.45, "charge": -0.78, "hydrogen_bonds_accepted": 0, "angle_from_the_leaving_atom": 93}, {"atoms": "Si2–O4", "group": "O(Si)", "length_ang": 1.66, "bond_order": 0.69, "charge": -1.01, "hydrogen_bonds_accepted": 0, "angle_from_the_leaving_atom": 122}, {"atoms": "Si2–F9", "group": "F", "length_ang": 1.739, "bond_order": 0.46, "charge": -0.61, "hydrogen_bonds_accepted": 1, "angle_from_the_leaving_atom": 91}], "other_changing_bonds": [{"atoms": "N1–H32", "length_ang": 1.331, "bond_order": 0.4}, {"atoms": "O13–H32", "length_ang": 1.185, "bond_order": 0.45}]}, {"point": "intermediate 2", "what": "an adduct", "molecules": "Si₃H₁₃N₃OF⁺ + 2 F⁻ + 3 H₂O", "free_energy_at_25_C_kJ_per_mol": {"ωB97M-V": -48.4, "PBE0-D3(BJ)": -42.4, "r²SCAN-D4": -55.7, "LC-ωPBE-D3(BJ)": -46.7, "ωB97M-V in C-PCM": -25.8}, "energy_without_thermal_terms_by_ωB97M-V_kJ_per_mol": -141.4, "centre": "Si2", "centre's_charge": 1.83, "centre's_neighbours": [{"atoms": "Si2–N6", "group": "NH(Si), which leaves", "length_ang": 1.714, "bond_order": 0.82, "charge": -1.17, "hydrogen_bonds_accepted": 0}, {"atoms": "Si2–N1", "group": "NH₃", "length_ang": 1.841, "bond_order": 0.56, "charge": -0.82, "hydrogen_bonds_accepted": 0, "angle_from_the_leaving_atom": 122}, {"atoms": "Si2–N3", "group": "NH₃", "length_ang": 1.942, "bond_order": 0.47, "charge": -0.79, "hydrogen_bonds_accepted": 0, "angle_from_the_leaving_atom": 92}, {"atoms": "Si2–O4", "group": "O(Si)", "length_ang": 1.655, "bond_order": 0.7, "charge": -1.01, "hydrogen_bonds_accepted": 0, "angle_from_the_leaving_atom": 126}, {"atoms": "Si2–F9", "group": "F", "length_ang": 1.72, "bond_order": 0.48, "charge": -0.62, "hydrogen_bonds_accepted": 0, "angle_from_the_leaving_atom": 91}]}, {"point": "saddle 3", "what": "Between the two ends of its descents, Si2–F9 forms.", "unstable_mode_per_cm": "120i", "that_mode_mostly_changes": ["Si2–F9"], "free_energy_at_25_C_kJ_per_mol": {"ωB97M-V": -13.0, "PBE0-D3(BJ)": 1.0, "r²SCAN-D4": -18.6, "LC-ωPBE-D3(BJ)": -7.1, "ωB97M-V in C-PCM": 12.9}, "energy_without_thermal_terms_by_ωB97M-V_kJ_per_mol": -117.1, "centre": "Si2", "centre's_charge": 1.81, "centre's_neighbours": [{"atoms": "Si2–N6", "group": "NH(Si), which leaves", "length_ang": 1.735, "bond_order": 0.78, "charge": -1.16, "hydrogen_bonds_accepted": 0}, {"atoms": "Si2–N1", "group": "NH₃", "length_ang": 1.885, "bond_order": 0.53, "charge": -0.76, "hydrogen_bonds_accepted": 0, "angle_from_the_leaving_atom": 153}, {"atoms": "Si2–N3", "group": "NH₃", "length_ang": 1.929, "bond_order": 0.49, "charge": -0.77, "hydrogen_bonds_accepted": 0, "angle_from_the_leaving_atom": 91}, {"atoms": "Si2–O4", "group": "O(Si)", "length_ang": 1.677, "bond_order": 0.64, "charge": -1.01, "hydrogen_bonds_accepted": 1, "angle_from_the_leaving_atom": 110}, {"atoms": "Si2–F8", "group": "F", "length_ang": 1.698, "bond_order": 0.51, "charge": -0.62, "hydrogen_bonds_accepted": 0, "angle_from_the_leaving_atom": 90}, {"atoms": "Si2–F9", "group": "F", "length_ang": 2.661, "bond_order": 0.1, "charge": -0.73, "hydrogen_bonds_accepted": 2, "angle_from_the_leaving_atom": 86}]}, {"point": "intermediate 3", "what": "an adduct", "molecules": "Si₃H₁₃N₃OF₂ + F⁻ + 3 H₂O", "free_energy_at_25_C_kJ_per_mol": {"ωB97M-V": -86.9, "PBE0-D3(BJ)": -71.3, "r²SCAN-D4": -89.5, "LC-ωPBE-D3(BJ)": -78.5, "ωB97M-V in C-PCM": -65.2}, "energy_without_thermal_terms_by_ωB97M-V_kJ_per_mol": -185.4, "centre": "Si2", "centre's_charge": 1.82, "centre's_neighbours": [{"atoms": "Si2–N6", "group": "NH(Si), which leaves", "length_ang": 1.789, "bond_order": 0.65, "charge": -1.18, "hydrogen_bonds_accepted": 0}, {"atoms": "Si2–N1", "group": "NH₃", "length_ang": 1.993, "bond_order": 0.43, "charge": -0.76, "hydrogen_bonds_accepted": 0, "angle_from_the_leaving_atom": 91}, {"atoms": "Si2–N3", "group": "NH₃", "length_ang": 1.961, "bond_order": 0.46, "charge": -0.76, "hydrogen_bonds_accepted": 0, "angle_from_the_leaving_atom": 177}, {"atoms": "Si2–O4", "group": "O(Si)", "length_ang": 1.734, "bond_order": 0.58, "charge": -1.03, "hydrogen_bonds_accepted": 0, "angle_from_the_leaving_atom": 97}, {"atoms": "Si2–F8", "group": "F", "length_ang": 1.725, "bond_order": 0.47, "charge": -0.62, "hydrogen_bonds_accepted": 1, "angle_from_the_leaving_atom": 93}, {"atoms": "Si2–F9", "group": "F", "length_ang": 1.726, "bond_order": 0.46, "charge": -0.62, "hydrogen_bonds_accepted": 1, "angle_from_the_leaving_atom": 92}]}, {"point": "saddle 4", "what": "Between the two ends of its descents, H25 moves from O12 to N6.", "unstable_mode_per_cm": "778i", "that_mode_mostly_changes": ["O12–H25", "N6–H25"], "free_energy_at_25_C_kJ_per_mol": {"ωB97M-V": -48.8, "PBE0-D3(BJ)": -43.1, "r²SCAN-D4": -63.3, "LC-ωPBE-D3(BJ)": -48.0, "ωB97M-V in C-PCM": -30.4}, "energy_without_thermal_terms_by_ωB97M-V_kJ_per_mol": -137.0, "note": "By ωB97M-V, with the thermal terms, it lies under a neighbouring minimum, and so is no barrier from that side.", "centre": "Si2", "centre's_charge": 1.84, "centre's_neighbours": [{"atoms": "Si2–N6", "group": "NH₂(Si), which leaves", "length_ang": 1.891, "bond_order": 0.53, "charge": -1.02, "hydrogen_bonds_accepted": 0}, {"atoms": "Si2–N1", "group": "NH₃", "length_ang": 1.943, "bond_order": 0.47, "charge": -0.77, "hydrogen_bonds_accepted": 0, "angle_from_the_leaving_atom": 177}, {"atoms": "Si2–N3", "group": "NH₃", "length_ang": 1.933, "bond_order": 0.47, "charge": -0.78, "hydrogen_bonds_accepted": 0, "angle_from_the_leaving_atom": 89}, {"atoms": "Si2–O4", "group": "O(Si)", "length_ang": 1.716, "bond_order": 0.57, "charge": -1.04, "hydrogen_bonds_accepted": 0, "angle_from_the_leaving_atom": 92}, {"atoms": "Si2–F8", "group": "F", "length_ang": 1.705, "bond_order": 0.5, "charge": -0.63, "hydrogen_bonds_accepted": 0, "angle_from_the_leaving_atom": 93}, {"atoms": "Si2–F9", "group": "F", "length_ang": 1.716, "bond_order": 0.49, "charge": -0.65, "hydrogen_bonds_accepted": 0, "angle_from_the_leaving_atom": 90}], "other_changing_bonds": [{"atoms": "N6–H25", "length_ang": 1.215, "bond_order": 0.51}, {"atoms": "O12–H25", "length_ang": 1.311, "bond_order": 0.35}], "other_imaginary_modes_counted_as_real_per_cm": ["2i"]}, {"point": "intermediate 4", "what": "an adduct", "molecules": "Si₃H₁₄N₃OF₂⁺ + F⁻ + OH⁻ + 2 H₂O", "free_energy_at_25_C_kJ_per_mol": {"ωB97M-V": -40.2, "PBE0-D3(BJ)": -31.6, "r²SCAN-D4": -52.2, "LC-ωPBE-D3(BJ)": -36.9, "ωB97M-V in C-PCM": -22.6}, "energy_without_thermal_terms_by_ωB97M-V_kJ_per_mol": -147.2, "centre": "Si2", "centre's_charge": 1.84, "centre's_neighbours": [{"atoms": "Si2–N6", "group": "NH₂(Si), which leaves", "length_ang": 1.929, "bond_order": 0.48, "charge": -0.97, "hydrogen_bonds_accepted": 0}, {"atoms": "Si2–N1", "group": "NH₃", "length_ang": 1.932, "bond_order": 0.48, "charge": -0.78, "hydrogen_bonds_accepted": 0, "angle_from_the_leaving_atom": 88}, {"atoms": "Si2–N3", "group": "NH₃", "length_ang": 1.943, "bond_order": 0.47, "charge": -0.78, "hydrogen_bonds_accepted": 0, "angle_from_the_leaving_atom": 89}, {"atoms": "Si2–O4", "group": "O(Si)", "length_ang": 1.712, "bond_order": 0.6, "charge": -1.03, "hydrogen_bonds_accepted": 0, "angle_from_the_leaving_atom": 90}, {"atoms": "Si2–F8", "group": "F", "length_ang": 1.702, "bond_order": 0.51, "charge": -0.63, "hydrogen_bonds_accepted": 0, "angle_from_the_leaving_atom": 176}, {"atoms": "Si2–F9", "group": "F", "length_ang": 1.703, "bond_order": 0.5, "charge": -0.63, "hydrogen_bonds_accepted": 0, "angle_from_the_leaving_atom": 90}]}, {"point": "saddle 5", "what": "Between the two ends of its descents, H32 moves from N3 to O12.", "unstable_mode_per_cm": "1001i", "that_mode_mostly_changes": ["O12–H32", "N3–H32"], "free_energy_at_25_C_kJ_per_mol": {"ωB97M-V": -37.6, "PBE0-D3(BJ)": -29.4, "r²SCAN-D4": -51.1, "LC-ωPBE-D3(BJ)": -34.8, "ωB97M-V in C-PCM": -16.4}, "energy_without_thermal_terms_by_ωB97M-V_kJ_per_mol": -130.0, "centre": "Si2", "centre's_charge": 1.84, "centre's_neighbours": [{"atoms": "Si2–N6", "group": "NH₂(Si), which leaves", "length_ang": 1.963, "bond_order": 0.44, "charge": -0.95, "hydrogen_bonds_accepted": 0}, {"atoms": "Si2–N1", "group": "NH₃", "length_ang": 1.957, "bond_order": 0.45, "charge": -0.77, "hydrogen_bonds_accepted": 0, "angle_from_the_leaving_atom": 88}, {"atoms": "Si2–N3", "group": "NH₃", "length_ang": 1.866, "bond_order": 0.57, "charge": -0.88, "hydrogen_bonds_accepted": 0, "angle_from_the_leaving_atom": 91}, {"atoms": "Si2–O4", "group": "O(Si)", "length_ang": 1.734, "bond_order": 0.56, "charge": -1.02, "hydrogen_bonds_accepted": 0, "angle_from_the_leaving_atom": 87}, {"atoms": "Si2–F8", "group": "F", "length_ang": 1.7, "bond_order": 0.51, "charge": -0.63, "hydrogen_bonds_accepted": 0, "angle_from_the_leaving_atom": 178}, {"atoms": "Si2–F9", "group": "F", "length_ang": 1.703, "bond_order": 0.51, "charge": -0.64, "hydrogen_bonds_accepted": 0, "angle_from_the_leaving_atom": 89}], "other_changing_bonds": [{"atoms": "N3–H32", "length_ang": 1.28, "bond_order": 0.45}, {"atoms": "O12–H32", "length_ang": 1.236, "bond_order": 0.42}]}, {"point": "intermediate 5", "what": "an adduct", "molecules": "Si₃H₁₃N₃OF₂ + F⁻ + 3 H₂O", "free_energy_at_25_C_kJ_per_mol": {"ωB97M-V": -43.2, "PBE0-D3(BJ)": -27.7, "r²SCAN-D4": -47.8, "LC-ωPBE-D3(BJ)": -35.3, "ωB97M-V in C-PCM": -18.2}, "energy_without_thermal_terms_by_ωB97M-V_kJ_per_mol": -151.6, "centre": "Si2", "centre's_charge": 1.81, "centre's_neighbours": [{"atoms": "Si2–N6", "group": "NH₂(Si), which leaves", "length_ang": 2.012, "bond_order": 0.41, "charge": -0.92, "hydrogen_bonds_accepted": 0}, {"atoms": "Si2–N1", "group": "NH₂", "length_ang": 1.795, "bond_order": 0.66, "charge": -1.0, "hydrogen_bonds_accepted": 1, "angle_from_the_leaving_atom": 93}, {"atoms": "Si2–N3", "group": "NH₃", "length_ang": 1.932, "bond_order": 0.48, "charge": -0.76, "hydrogen_bonds_accepted": 0, "angle_from_the_leaving_atom": 171}, {"atoms": "Si2–O4", "group": "O(Si)", "length_ang": 1.739, "bond_order": 0.57, "charge": -1.02, "hydrogen_bonds_accepted": 1, "angle_from_the_leaving_atom": 91}, {"atoms": "Si2–F8", "group": "F", "length_ang": 1.736, "bond_order": 0.46, "charge": -0.61, "hydrogen_bonds_accepted": 1, "angle_from_the_leaving_atom": 88}, {"atoms": "Si2–F10", "group": "F", "length_ang": 1.727, "bond_order": 0.48, "charge": -0.64, "hydrogen_bonds_accepted": 0, "angle_from_the_leaving_atom": 84}]}, {"point": "saddle 6", "what": "Between the two ends of its descents, Si2–N6 breaks.", "unstable_mode_per_cm": "52i", "that_mode_mostly_changes": ["Si2–N6"], "free_energy_at_25_C_kJ_per_mol": {"ωB97M-V": -29.3, "PBE0-D3(BJ)": -14.6, "r²SCAN-D4": -33.9, "LC-ωPBE-D3(BJ)": -16.9, "ωB97M-V in C-PCM": -10.9}, "energy_without_thermal_terms_by_ωB97M-V_kJ_per_mol": -125.3, "centre": "Si2", "centre's_charge": 1.89, "centre's_neighbours": [{"atoms": "Si2–N6", "group": "NH₂(Si), which leaves", "length_ang": 2.992, "bond_order": 0.07, "charge": -1.01, "hydrogen_bonds_accepted": 0}, {"atoms": "Si2–N1", "group": "NH₂", "length_ang": 1.734, "bond_order": 0.75, "charge": -1.02, "hydrogen_bonds_accepted": 1, "angle_from_the_leaving_atom": 177}, {"atoms": "Si2–N3", "group": "NH₃", "length_ang": 1.9, "bond_order": 0.51, "charge": -0.77, "hydrogen_bonds_accepted": 0, "angle_from_the_leaving_atom": 73}, {"atoms": "Si2–O4", "group": "O(Si)", "length_ang": 1.718, "bond_order": 0.6, "charge": -1.02, "hydrogen_bonds_accepted": 1, "angle_from_the_leaving_atom": 83}, {"atoms": "Si2–F8", "group": "F", "length_ang": 1.689, "bond_order": 0.53, "charge": -0.62, "hydrogen_bonds_accepted": 0, "angle_from_the_leaving_atom": 80}, {"atoms": "Si2–F10", "group": "F", "length_ang": 1.681, "bond_order": 0.55, "charge": -0.6, "hydrogen_bonds_accepted": 0, "angle_from_the_leaving_atom": 71}]}, {"point": "the products' complex", "molecules": "Si₂H₁₀N₂O₂F₂ + SiH₅N + F⁻ + 2 H₂O", "free_energy_at_25_C_kJ_per_mol": {"ωB97M-V": -104.0, "PBE0-D3(BJ)": -87.2, "r²SCAN-D4": -108.1, "LC-ωPBE-D3(BJ)": -95.3, "ωB97M-V in C-PCM": -89.7}, "energy_without_thermal_terms_by_ωB97M-V_kJ_per_mol": -201.4, "centre": "Si2", "centre's_charge": 1.87, "centre's_neighbours": [{"atoms": "Si2–N6", "group": "NH₂(Si), which leaves", "length_ang": 4.125, "bond_order": 0, "charge": -1.03, "hydrogen_bonds_accepted": 1}, {"atoms": "Si2–N1", "group": "NH₃", "length_ang": 1.931, "bond_order": 0.46, "charge": -0.78, "hydrogen_bonds_accepted": 0}, {"atoms": "Si2–N3", "group": "NH₃", "length_ang": 1.961, "bond_order": 0.45, "charge": -0.77, "hydrogen_bonds_accepted": 0}, {"atoms": "Si2–O4", "group": "O(Si)", "length_ang": 1.741, "bond_order": 0.55, "charge": -1.03, "hydrogen_bonds_accepted": 1}, {"atoms": "Si2–F8", "group": "F", "length_ang": 1.715, "bond_order": 0.5, "charge": -0.64, "hydrogen_bonds_accepted": 0}, {"atoms": "Si2–F10", "group": "F", "length_ang": 1.719, "bond_order": 0.49, "charge": -0.66, "hydrogen_bonds_accepted": 0}, {"atoms": "Si2–O13", "group": "OH", "length_ang": 1.74, "bond_order": 0.59, "charge": -0.89, "hydrogen_bonds_accepted": 1}]}], "net_reaction": {"about": "That bond's reaction with the neutral reagent, between separate molecules in the continuum with no explicit water, each at 1 mol/L but for water, which is pure. Against eight measured equilibria, ωB97M-V's net reactions are 28 kJ/mol (109%) too favourable for the four in which HF replaces a borate's OH, and 6 (47%) off on average for the rest. Against the NBS tables (Wagman et al., J. Phys. Chem. Ref. Data 11, Suppl. 2, 1982), ωB97M-V in SMD hydrates a lone HF 14 kJ/mol (43%) too weakly, and a water 4 kJ/mol (16%) too strongly, which by itself makes the side with HF too high.", "smiles": "F + N[Si](N)(N[SiH3])O[SiH3] >> N[SiH3] + N[Si](N)(F)O[SiH3]", "free_energy_at_25_C_kJ_per_mol": {"ωB97M-V": -80.5, "PBE0-D3(BJ)": -75.7, "r²SCAN-D4": -84.8, "LC-ωPBE-D3(BJ)": -74.9, "CCSD(T)": -79.5, "ωB97M-V in C-PCM": -81.0}, "energy_without_thermal_terms_by_ωB97M-V_kJ_per_mol": -72.7}, "other_saddles_or_held_points": {"about": "These are the structures' own B3LYP-D4 energies, with no thermal terms, above the reactants' complex. None is on the paths above.", "list": [{"between": ["the products' complex", "an adduct"], "is_a_saddle": true, "energy_kJ_per_mol": -40.5, "changing_bonds_ang": ["Si–N 3.13"]}, {"between": ["an adduct", "an adduct"], "is_a_saddle": true, "energy_kJ_per_mol": -13.5, "changing_bonds_ang": ["N–H 1.45", "F–H 1.14", "O–H 1.12", "O–H 1.21"]}, {"between": ["intermediate 2", "an adduct"], "is_a_saddle": true, "energy_kJ_per_mol": -11.3, "changing_bonds_ang": ["Si–O 2.89"]}, {"between": ["an adduct", "an adduct"], "is_a_saddle": true, "energy_kJ_per_mol": -7.5, "changing_bonds_ang": ["F–H 1.32", "O–H 1.08", "O–H 1.20", "O–H 1.21"]}, {"between": ["intermediate 2", "an adduct"], "is_a_saddle": true, "energy_kJ_per_mol": 2.8, "changing_bonds_ang": ["Si–O 2.41", "F–H 1.48", "O–H 1.02"]}, {"between": ["the reactants' complex", "intermediate 2"], "is_a_saddle": true, "energy_kJ_per_mol": 34.3, "changing_bonds_ang": ["Si–F 2.60"]}]}, "starts_in_the_search": 9454, "series": ["Si–NHSiH₃, with NH₂ or OSiH₃ on the centre, in which what changes is the number of OSiH₃ groups on the centre", "Si(OSiH₃)(NH₂)₂–NHSiH₃ with each etchant"], "structures_ang": {"the separate cluster": ["N -0.035 -0.396 -2.389", "Si -0.227 -0.539 -0.695", "N -1.629 -1.474 -0.460", "N 1.040 -1.217 0.255", "Si 2.023 -0.392 1.412", "O -0.251 1.017 -0.133", "Si -1.161 2.187 0.565", "H -0.049 -1.234 -2.967", "H 0.623 0.284 -2.763", "H -2.465 -1.341 -1.025", "H -1.845 -1.887 0.443", "H 1.264 -2.199 0.098", "H 1.221 0.198 2.516", "H 2.969 -1.380 1.990", "H 2.813 0.718 0.814", "H -0.248 3.176 1.188", "H -2.047 1.609 1.606", "H -1.997 2.869 -0.455"], "the reactants' complex": ["N -1.048 -0.790 0.584", "Si -0.150 0.638 0.364", "N 0.998 0.238 -0.979", "O 0.828 1.074 1.585", "Si 1.371 0.834 3.124", "N -1.089 1.980 -0.055", "Si -1.103 3.542 0.705", "F 2.230 -2.003 -0.492", "F -0.597 0.134 -3.251", "F -2.249 1.681 -2.778", "O -1.598 -2.034 -2.001", "O 0.778 -3.559 -2.086", "O 0.928 -2.888 1.570", "H -0.541 -1.597 0.972", "H -1.954 -0.695 1.043", "H 1.710 0.968 -1.100", "H 1.523 -0.685 -0.806", "H 2.681 0.144 3.073", "H 1.522 2.158 3.769", "H 0.397 0.009 3.877", "H -1.641 1.910 -0.919", "H 0.149 4.307 0.468", "H -2.241 4.304 0.138", "H -1.273 3.407 2.173", "H 0.492 0.156 -1.890", "H -1.499 0.983 -3.019", "H -1.496 -1.658 -1.096", "H -1.287 -1.296 -2.574", "H -0.082 -3.083 -2.082", "H 1.355 -3.002 -1.507", "H 1.394 -2.620 2.374", "H 1.493 -2.558 0.816"], "saddle 1": ["N -1.082 -0.700 1.211", "Si -0.396 0.672 0.453", "N 0.797 0.215 -0.855", "O 0.671 1.245 1.573", "Si 1.800 0.976 2.729", "N -1.236 2.095 0.052", "Si -0.933 3.668 0.718", "F 2.451 -1.769 -0.423", "F -1.761 -0.226 -1.281", "F -2.905 0.827 -3.043", "O -1.010 -2.799 -1.758", "O 1.631 -2.569 -2.831", "O 0.446 -3.073 0.654", "H -1.138 -0.655 2.229", "H -1.952 -1.060 0.824", "H 1.381 1.024 -1.096", "H 1.472 -0.579 -0.607", "H 3.084 0.575 2.103", "H 1.991 2.231 3.492", "H 1.348 -0.100 3.646", "H -1.995 2.023 -0.622", "H 0.447 4.140 0.442", "H -1.893 4.599 0.075", "H -1.138 3.716 2.188", "H 0.308 -0.068 -1.710", "H -2.411 0.380 -2.282", "H -0.553 -3.011 -0.912", "H -1.328 -1.878 -1.626", "H 0.678 -2.656 -2.615", "H 2.024 -2.294 -1.965", "H -0.069 -2.288 0.957", "H 1.269 -2.660 0.280"], "intermediate 1": ["N 1.726 0.470 0.312", "Si 0.746 -0.767 -0.440", "N -0.111 0.628 -1.546", "O 1.259 -1.469 -1.874", "Si 2.040 -2.870 -2.228", "N -0.794 -1.212 0.208", "Si -1.091 -2.451 1.370", "F -1.698 0.622 3.118", "F 1.512 -2.003 0.508", "F -1.346 2.715 -0.090", "O 0.671 4.113 -1.053", "O -3.219 0.986 0.707", "O -0.034 1.872 1.953", "H 2.545 0.141 0.823", "H 1.986 1.291 -0.234", "H 0.568 1.092 -2.155", "H -0.594 1.375 -1.011", "H 1.301 -4.054 -1.724", "H 3.418 -2.888 -1.674", "H 2.127 -2.960 -3.707", "H -1.597 -0.610 0.025", "H -0.378 -2.276 2.663", "H -2.550 -2.437 1.660", "H -0.751 -3.807 0.865", "H -0.806 0.209 -2.171", "H 1.441 3.562 -0.848", "H -0.099 3.604 -0.690", "H -0.932 1.143 2.617", "H -2.575 1.653 0.365", "H -2.852 0.747 1.578", "H -0.553 2.281 1.197", "H 0.639 1.301 1.474"], "saddle 2": ["N 1.750 -0.461 0.264", "Si 0.205 -0.813 -0.579", "N 0.830 0.313 -2.056", "O -1.023 0.287 -0.382", "Si -2.579 0.277 0.144", "N 0.030 -2.187 -1.596", "Si -0.487 -3.772 -1.125", "F 1.055 2.915 -1.108", "F -0.324 -1.728 0.803", "F 0.035 2.233 2.606", "O -0.165 -0.306 3.302", "O -0.962 3.647 0.532", "O 1.921 1.935 1.011", "H 2.574 -0.558 -0.336", "H 1.905 -1.063 1.075", "H 0.141 0.326 -2.813", "H 1.717 0.020 -2.478", "H -3.222 -1.027 -0.155", "H -3.311 1.348 -0.572", "H -2.656 0.529 1.602", "H 0.245 -2.086 -2.587", "H -1.866 -3.800 -0.575", "H -0.464 -4.610 -2.352", "H 0.411 -4.401 -0.122", "H 0.940 1.307 -1.747", "H -0.117 0.644 3.018", "H -0.254 -0.813 2.477", "H 1.616 2.415 0.158", "H -0.278 3.408 -0.138", "H -0.683 3.142 1.332", "H 1.172 2.081 1.698", "H 1.842 0.795 0.697"], "intermediate 2": ["N -0.732 0.820 0.726", "Si -0.117 -0.807 0.120", "N 1.091 0.194 -1.025", "O -0.905 -1.323 -1.241", "Si -2.266 -2.196 -1.561", "N 1.189 -1.612 0.883", "Si 1.089 -2.778 2.164", "F 1.123 2.240 1.967", "F -1.236 -1.585 1.169", "F -0.688 2.257 -1.596", "O 0.709 3.952 -0.063", "O 3.198 1.311 0.761", "O -2.871 1.334 -2.663", "H -0.933 1.450 -0.084", "H -1.578 0.735 1.295", "H 0.189 3.377 -0.675", "H 1.488 -0.406 -1.754", "H -3.466 -1.546 -0.981", "H -2.408 -2.259 -3.034", "H -2.148 -3.574 -1.026", "H 2.136 -1.404 0.569", "H 0.506 -2.222 3.411", "H 2.482 -3.204 2.455", "H 0.307 -3.983 1.791", "H 3.512 0.540 1.255", "H 0.575 0.962 -1.495", "H 0.886 3.369 0.714", "H -3.408 1.038 -1.914", "H -0.006 1.344 1.302", "H 2.430 1.667 1.296", "H -2.037 1.690 -2.250", "H 1.886 0.619 -0.515"], "saddle 3": ["N -0.280 -1.864 0.266", "Si 0.490 -0.272 -0.385", "N -0.553 0.712 0.904", "O 1.866 -0.310 0.574", "Si 3.316 0.463 0.449", "N 0.531 1.112 -1.431", "Si 0.995 1.143 -3.094", "F 1.027 -1.242 -1.671", "F -2.018 -0.593 -1.214", "F -1.391 -1.214 2.690", "O -2.720 1.855 -1.021", "O 1.192 -1.150 3.342", "O -3.510 -1.091 0.985", "H -1.064 -2.093 -0.356", "H 0.396 -2.633 0.235", "H 0.147 1.989 -1.088", "H -0.899 0.135 1.699", "H 4.187 -0.071 1.522", "H 3.154 1.926 0.635", "H 3.941 0.209 -0.871", "H -3.007 -0.911 0.154", "H 0.126 0.321 -3.977", "H 0.885 2.556 -3.545", "H 2.396 0.702 -3.316", "H 1.536 -0.896 2.466", "H 0.011 1.467 1.306", "H -2.499 0.889 -1.177", "H -3.617 1.852 -0.657", "H -0.667 -1.801 1.231", "H 0.213 -1.194 3.199", "H -2.812 -1.153 1.677", "H -1.373 1.156 0.470"], "intermediate 3": ["N -0.699 1.188 0.387", "Si 0.422 -0.181 -0.531", "N -0.074 -1.392 0.929", "O 1.343 -1.517 -1.143", "Si 2.393 -1.551 -2.389", "N 0.803 0.974 -1.843", "Si -0.156 1.379 -3.198", "F 1.715 0.377 0.467", "F -1.035 -0.673 -1.315", "F -2.218 -0.228 2.305", "O -0.742 0.488 4.284", "O 1.708 1.145 3.141", "O -3.480 -0.917 0.081", "H -1.329 1.628 -0.288", "H -1.293 0.838 1.160", "H 1.616 1.566 -1.687", "H -0.861 -1.077 1.526", "H 3.488 -0.550 -2.266", "H 1.750 -1.374 -3.717", "H 3.028 -2.898 -2.386", "H -2.716 -0.877 -0.523", "H -0.443 0.230 -4.099", "H -1.489 1.955 -2.842", "H 0.563 2.409 -3.998", "H 1.686 0.856 2.209", "H -0.337 -2.301 0.542", "H -1.348 0.186 3.546", "H 0.834 0.883 3.514", "H -0.112 1.935 0.765", "H -0.656 -0.276 4.872", "H -3.087 -0.666 0.954", "H 0.726 -1.560 1.544"], "saddle 4": ["N -1.960 1.791 -0.042", "Si -0.549 0.834 -0.974", "N -1.471 -0.823 -0.597", "O 0.310 0.633 0.498", "Si 1.106 1.458 1.644", "N 0.750 -0.139 -1.944", "Si 2.301 0.614 -2.331", "F 0.189 2.331 -1.319", "F -1.506 0.971 -2.391", "F -2.980 -0.124 1.584", "O 0.752 -2.578 1.993", "O 1.110 -2.230 -0.578", "O -1.273 -1.098 3.293", "H -2.687 2.114 -0.686", "H -2.423 1.188 0.679", "H 0.320 -0.469 -2.815", "H -0.774 -1.565 -0.428", "H 2.138 2.371 1.084", "H 1.785 0.498 2.550", "H 0.173 2.287 2.457", "H -0.595 -1.579 2.771", "H 2.155 1.711 -3.313", "H 2.931 1.106 -1.089", "H 3.169 -0.432 -2.929", "H 0.970 -1.159 -1.320", "H -2.076 -0.741 0.248", "H 0.905 -2.458 1.001", "H 1.572 -2.276 2.409", "H -1.605 2.624 0.434", "H 1.240 -3.005 -1.142", "H -1.914 -0.726 2.627", "H -2.063 -1.130 -1.373"], "intermediate 4": ["N -0.455 -1.485 0.349", "Si -1.207 0.123 -0.413", "N -1.329 0.859 1.381", "O -1.056 -0.549 -1.980", "Si -2.097 -1.255 -3.015", "N 0.590 0.815 -0.535", "Si 0.869 2.273 -1.528", "F -2.774 -0.496 -0.178", "F -1.817 1.608 -0.982", "F 1.955 -1.517 -0.948", "O 0.492 -1.255 3.213", "O 3.319 -0.630 1.125", "O 1.346 0.954 2.129", "H 0.443 -1.704 -0.139", "H -1.089 -2.273 0.199", "H 1.184 0.023 -0.880", "H -0.388 1.007 1.823", "H -2.582 -2.568 -2.509", "H -3.284 -0.404 -3.296", "H -1.384 -1.492 -4.297", "H 1.657 1.705 2.653", "H 0.281 2.103 -2.869", "H 2.338 2.429 -1.652", "H 0.315 3.446 -0.824", "H 0.971 0.992 0.435", "H -1.872 0.256 2.005", "H 0.887 -0.381 2.880", "H 1.241 -1.865 3.265", "H -0.238 -1.465 1.360", "H 2.848 -1.000 0.333", "H 2.646 -0.019 1.532", "H -1.810 1.762 1.362"], "saddle 5": ["N -0.453 -1.289 -0.067", "Si 1.064 -0.109 -0.435", "N -0.063 0.847 -1.573", "O 1.997 -1.033 0.698", "Si 3.204 -2.117 0.603", "N 0.509 0.991 1.093", "Si 1.290 0.612 2.668", "F 1.520 -1.103 -1.737", "F 2.343 0.981 -0.711", "F -2.190 0.549 1.159", "O -2.239 2.845 -0.109", "O -1.793 -0.607 -2.676", "O -3.775 -0.304 -0.849", "H -0.844 -1.662 -0.938", "H -1.225 -0.795 0.416", "H 0.692 1.972 0.851", "H -0.583 1.608 -1.126", "H 4.323 -1.653 -0.260", "H 2.735 -3.429 0.079", "H 3.735 -2.334 1.975", "H -0.530 0.935 1.209", "H 2.752 0.771 2.591", "H 0.767 1.641 3.607", "H 0.846 -0.709 3.145", "H -2.270 1.981 0.380", "H 0.495 1.292 -2.305", "H -2.862 2.733 -0.842", "H -3.088 -0.416 -1.561", "H -0.179 -2.084 0.514", "H -1.989 -0.248 -3.553", "H -3.253 0.005 -0.072", "H -0.937 0.129 -2.172"], "intermediate 5": ["N 0.751 1.079 -0.214", "Si 0.148 -0.593 0.039", "N -1.317 -0.103 1.199", "O -0.886 -0.522 -1.358", "Si -1.790 -1.672 -2.095", "N 1.631 -1.392 -1.061", "Si 3.198 -1.722 -0.240", "F 1.176 -0.726 1.431", "F -2.677 2.320 0.880", "F -0.303 -2.236 0.317", "O -2.264 1.958 -1.668", "O 0.989 1.369 3.346", "O -0.229 3.039 1.461", "H 0.628 1.423 -1.166", "H 1.734 1.204 0.028", "H -1.787 0.802 0.985", "H -2.046 -0.820 1.176", "H -2.876 -2.186 -1.220", "H -2.415 -1.051 -3.291", "H -0.961 -2.821 -2.547", "H 1.780 -0.767 -1.862", "H 3.716 -0.455 0.305", "H 4.132 -2.237 -1.270", "H 2.979 -2.754 0.789", "H -1.016 -0.039 2.175", "H 0.149 2.364 0.816", "H -2.455 2.144 -0.707", "H -1.732 1.138 -1.634", "H 0.509 2.012 2.771", "H 1.162 0.618 2.748", "H 1.276 -2.264 -1.472", "H -1.204 2.889 1.340"], "saddle 6": ["N 1.541 1.337 -0.499", "Si 0.981 -0.231 -0.014", "N -0.352 0.061 1.308", "O -0.309 -0.443 -1.129", "Si -0.427 -1.379 -2.478", "N 0.098 -2.922 0.949", "Si 1.028 -3.362 2.345", "F 2.038 -0.421 1.288", "F -1.935 2.292 1.242", "F 1.867 -1.411 -0.817", "O -2.307 1.582 -1.223", "O -0.837 3.855 -1.986", "O 0.247 3.600 0.633", "H 1.349 1.599 -1.465", "H 2.518 1.540 -0.289", "H -0.916 0.939 1.197", "H -1.022 -0.712 1.304", "H -0.363 -2.826 -2.158", "H -1.751 -1.087 -3.082", "H 0.626 -1.057 -3.474", "H 0.398 -3.323 0.061", "H 0.728 -4.721 2.881", "H 0.748 -2.394 3.434", "H 2.461 -3.326 1.974", "H 0.049 0.091 2.250", "H 0.753 2.814 0.300", "H -1.641 0.865 -1.250", "H -2.259 1.888 -0.274", "H -0.391 3.930 -1.114", "H -1.392 3.051 -1.861", "H -0.916 -3.018 1.018", "H -0.609 3.189 0.932"], "the products' complex": ["N 0.407 1.238 -0.708", "Si -1.457 0.966 -0.279", "N -1.330 2.407 1.045", "O -0.976 -0.169 0.951", "Si -1.861 -1.249 1.801", "N 1.932 -1.376 -0.499", "Si 3.196 -1.465 -1.672", "F -3.111 0.862 0.161", "F 1.362 2.914 1.302", "F -1.828 2.191 -1.426", "O -0.666 -2.798 -1.336", "O 1.306 0.597 2.505", "O -1.577 -0.281 -1.487", "H 0.505 1.590 -1.662", "H 0.895 1.905 -0.079", "H -1.723 2.109 1.941", "H -0.435 -3.066 -2.238", "H -2.685 -0.586 2.848", "H -0.911 -2.164 2.485", "H -2.764 -2.063 0.950", "H 0.558 0.231 1.992", "H 3.957 -2.748 -1.709", "H 2.586 -1.270 -3.011", "H 4.169 -0.379 -1.397", "H -1.866 3.225 0.745", "H 2.190 -1.378 0.488", "H -0.353 2.722 1.231", "H -1.017 -1.872 -1.426", "H 1.408 1.507 2.112", "H 1.109 -1.971 -0.647", "H 0.932 0.344 -0.658", "H -1.951 0.027 -2.322"]}, "run_times": ["search by a learned potential (OrbMol-v2) plus a model of solvation (32 atoms): 903 s on 32 vCPUs (AMD EPYC).", "convergence of saddles, with the descents to their ends, by B3LYP-D4 in C-PCM water, in PySCF, 13 runs (32 atoms): 472 to 1,290 s each on 16 vCPUs (AMD EPYC, Intel Xeon).", "relaxation of the lowest candidates by B3LYP-D4 in C-PCM water, in PySCF, 9 runs (32 atoms): 78 to 654 s each on 16 vCPUs (AMD EPYC, Intel Xeon).", "vibrations by B3LYP-D4 in C-PCM water, in PySCF, 14 runs (32 atoms): 718 to 1,259 s each on 32 vCPUs (AMD EPYC, Intel Xeon).", "def2-TZVPD single points in PySCF, in four functionals in SMD water, and in ωB97M-V also in C-PCM and a vacuum, 20 runs (32 atoms): 616 to 1,314 s each on 8 vCPUs (AMD EPYC, Intel Xeon).", "search by a learned potential (OrbMol-v2) plus a model of solvation, 3 runs (13 to 18 atoms): 86 to 416 s each on 16 vCPUs (AMD EPYC).", "relaxation of the lowest candidates by B3LYP-D4 in C-PCM water, in PySCF (18 atoms): 219 s on 8 vCPUs (AMD EPYC).", "vibrations by B3LYP-D4 in C-PCM water, in PySCF (18 atoms): 297 s on 16 vCPUs (AMD EPYC).", "relaxation of the lowest candidates by B3LYP-D4 in C-PCM water, in PySCF, 4 runs (2 to 14 atoms): 12 to 127 s each on 4 vCPUs (AMD EPYC).", "vibrations by B3LYP-D4 in C-PCM water, in PySCF, 4 runs (2 to 14 atoms): 7 to 357 s each on 4 vCPUs (AMD EPYC).", "search by a learned potential (OrbMol-v2) plus a model of solvation, 2 runs (2 to 7 atoms): 11 to 22 s each on 4 vCPUs (AMD EPYC).", "def2-TZVPD single points in PySCF, in four functionals in SMD water, and in ωB97M-V also in C-PCM and a vacuum, 5 runs (2 to 18 atoms): 11 to 250 s each on 4 vCPUs (AMD EPYC, Intel Xeon)."]}